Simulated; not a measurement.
{"material": "amorphous Ta₀.₉Nb₀.₁O₂.₅ on GaN", "family": "amorphous insulators on GaN and silicon carbide", "design": {"channel": "GaN", "host": "Ta", "guest": "Nb", "share": 0.1, "nitrogen": 0}, "what": "one periodic stack of amorphous Ta₀.₉Nb₀.₁O₂.₅ and GaN(0001), with two interfaces", "formula": "Ga120Nb3Ta27H18N120O84", "method": "Quenched from the melt with the learned potential PET-MAD, and partly relaxed in r²SCAN with the channel's inner planes held. The barriers use this stack's line-up, HSE06 edges for the channel, and dielectric-dependent PBE0 edges for the vibrating glass. The channel is two mirrored halves, whose backs are capped with hydrogen and face each other across a gap.", "check_against_measurements": {"summary": "Barriers for holes were compared with 18 photoemission values from three groups, mostly of simple oxides on GaN. A change of insulator within one group's values was 0.63 eV off, against 1.03 eV for predicting no change, but among the metal oxides alone it was hardly better than predicting no change. Barriers for electrons failed the same check (1.6 eV off, no better than no change), and oxynitrides, the interface's own dipole and the other properties are unchecked.", "properties": {"barrier for holes": {"bar": "missed, with an error in a change of 0.63 eV, where 0.5 was allowed and predicting no change gives 1.03", "least_change_taken_as_resolved": "0.65 eV"}}, "failed": {"barrier for electrons": "an error in a change of 1.63 eV, against a bar of 0.50 and 1.60 for predicting no change"}}, "known_limit": "Against 12 measured cases on GaN and SiC, ten of this method's conduction edges were within about 0.8 eV, as often high as low. MgO's was about 3 eV too low, and that of an oxide of Al and Ti 1.5 eV too high. So a change in the barrier for electrons between insulators was no better than predicting none.", "caveats": ["By our own rule, a cell is partly crystallised if its cations' strongest Bragg peak is over half a perfect crystal's. Glassy ones have 0.15 to 0.4 of it, and some lie between.", "The hybrid's gaps of these glasses can miss those of real films by about 2 eV either way. Silica's is 9.9 eV against a measured 8.9 (Afanas'ev and Stesmans, 2000), and MgO's barriers on GaN are 2.3 eV for holes and 0.1 for electrons, against a measured 1.2 and 2.8 (Supardan and colleagues, 2019)."], "against_photoemission": "This very pair wasn't compared. In the check's Ta₂O₅ on GaN, the insulator's conduction edge over the channel's valence edge is 0.78 eV above one group's measured value, and the barrier for holes is 0.44 eV above one group's measured value. This design may miss by another amount.", "quench_ps": 13.8, "partly_crystallised": false, "strongest_bragg_peak_of_the_cations": 0.243, "barriers_ev": {"electrons": 1.246, "holes": 1.05}, "r2scan_gap_at_one_k_point_ev": 2.42, "largest_force_left_ev_angstrom": 0.053, "structure_from_learned_potential": {"lattice_angstrom": [[9.567, 5.524, 0.0], [-9.567, 5.524, 0.0], [0.0, 0.0, 48.692]], "sites_fractional": [["Ga", 0.0017, 0.5047, 0.5784], ["Ga", 0.1695, 0.8395, 0.5759], ["Ga", 0.0018, 0.0046, 0.5748], ["Ga", 0.1675, 0.3372, 0.5755], ["Ga", 0.3348, 0.671, 0.5771], ["Ga", 0.3364, 0.1726, 0.5743], ["Ga", 0.4994, 0.5085, 0.5779], ["Ga", 0.669, 0.8388, 0.5762], ["Ga", 0.4972, 0.0019, 0.5755], ["Ga", 0.667, 0.3387, 0.5692], ["Ga", 0.841, 0.677, 0.5773], ["Ga", 0.8314, 0.1669, 0.5766], ["N", 0.1678, 0.669, 0.5636], ["N", 0.3334, 0.0055, 0.5619], ["N", 0.1677, 0.1704, 0.5622], ["N", 0.3344, 0.5057, 0.5627], ["N", 0.5022, 0.8368, 0.5629], ["N", 0.5038, 0.3449, 0.562], ["N", 0.6701, 0.6707, 0.5644], ["N", 0.8333, 0.0029, 0.5623], ["N", 0.6661, 0.1702, 0.5631], ["N", 0.836, 0.5056, 0.5634], ["N", 0.0048, 0.8407, 0.5622], ["N", 0.9974, 0.3361, 0.5644], ["Ga", 0.1673, 0.6668, 0.5235], ["Ga", 0.3327, 0.0001, 0.5225], ["Ga", 0.1663, 0.1669, 0.5226], ["Ga", 0.3338, 0.5012, 0.5231], ["Ga", 0.5001, 0.8329, 0.523], ["Ga", 0.4991, 0.3353, 0.5219], ["Ga", 0.6671, 0.6668, 0.5237], ["Ga", 0.833, 0.9998, 0.5227], ["Ga", 0.6666, 0.1653, 0.5223], ["Ga", 0.8361, 0.5029, 0.5226], ["Ga", 0.001, 0.8345, 0.5227], ["Ga", 0.9997, 0.334, 0.5236], ["N", 0.0, 0.5, 0.5097], ["N", 0.1667, 0.8333, 0.5097], ["N", 0.0, 0.0, 0.5097], ["N", 0.1667, 0.3333, 0.5097], ["N", 0.3333, 0.6667, 0.5097], ["N", 0.3333, 0.1667, 0.5097], ["N", 0.5, 0.5, 0.5097], ["N", 0.6667, 0.8333, 0.5097], ["N", 0.5, 0.0, 0.5097], ["N", 0.6667, 0.3333, 0.5097], ["N", 0.8333, 0.6667, 0.5097], ["N", 0.8333, 0.1667, 0.5097], ["Ga", 0.0, 0.5, 0.4696], ["Ga", 0.1667, 0.8333, 0.4696], ["Ga", 0.0, 0.0, 0.4696], ["Ga", 0.1667, 0.3333, 0.4696], ["Ga", 0.3333, 0.6667, 0.4696], ["Ga", 0.3333, 0.1667, 0.4696], ["Ga", 0.5, 0.5, 0.4696], ["Ga", 0.6667, 0.8333, 0.4696], ["Ga", 0.5, 0.0, 0.4696], ["Ga", 0.6667, 0.3333, 0.4696], ["Ga", 0.8333, 0.6667, 0.4696], ["Ga", 0.8333, 0.1667, 0.4696], ["N", 0.1667, 0.6667, 0.4564], ["N", 0.3333, 1.0, 0.4564], ["N", 0.1667, 0.1667, 0.4564], ["N", 0.3333, 0.5, 0.4564], ["N", 0.5, 0.8333, 0.4564], ["N", 0.5, 0.3333, 0.4564], ["N", 0.6667, 0.6667, 0.4564], ["N", 0.8333, 1.0, 0.4564], ["N", 0.6667, 0.1667, 0.4564], ["N", 0.8333, 0.5, 0.4564], ["N", 0.0, 0.8333, 0.4564], ["N", 1.0, 0.3333, 0.4564], ["Ga", 0.1667, 0.6667, 0.4162], ["Ga", 0.3333, 1.0, 0.4162], ["Ga", 0.1667, 0.1667, 0.4162], ["Ga", 0.3333, 0.5, 0.4162], ["Ga", 0.5, 0.8333, 0.4162], ["Ga", 0.5, 0.3333, 0.4162], ["Ga", 0.6667, 0.6667, 0.4162], ["Ga", 0.8333, 1.0, 0.4162], ["Ga", 0.6667, 0.1667, 0.4162], ["Ga", 0.8333, 0.5, 0.4162], ["Ga", 0.0, 0.8333, 0.4162], ["Ga", 1.0, 0.3333, 0.4162], ["N", 0.0, 0.5, 0.4031], ["N", 0.1667, 0.8333, 0.4031], ["N", 0.0, 0.0, 0.4031], ["N", 0.1667, 0.3333, 0.4031], ["N", 0.3333, 0.6667, 0.4031], ["N", 0.3333, 0.1667, 0.4031], ["N", 0.5, 0.5, 0.4031], ["N", 0.6667, 0.8333, 0.4031], ["N", 0.5, 0.0, 0.4031], ["N", 0.6667, 0.3333, 0.4031], ["N", 0.8333, 0.6667, 0.4031], ["N", 0.8333, 0.1667, 0.4031], ["Ga", 0.0, 0.5, 0.3629], ["Ga", 0.1667, 0.8333, 0.3629], ["Ga", 0.0, 0.0, 0.3629], ["Ga", 0.1667, 0.3333, 0.3629], ["Ga", 0.3333, 0.6667, 0.3629], ["Ga", 0.3333, 0.1667, 0.3629], ["Ga", 0.5, 0.5, 0.3629], ["Ga", 0.6667, 0.8333, 0.3629], ["Ga", 0.5, 0.0, 0.3629], ["Ga", 0.6667, 0.3333, 0.3629], ["Ga", 0.8333, 0.6667, 0.3629], ["Ga", 0.8333, 0.1667, 0.3629], ["N", 0.1667, 0.6667, 0.3497], ["N", 0.3333, 1.0, 0.3497], ["N", 0.1667, 0.1667, 0.3497], ["N", 0.3333, 0.5, 0.3497], ["N", 0.5, 0.8333, 0.3497], ["N", 0.5, 0.3333, 0.3497], ["N", 0.6667, 0.6667, 0.3497], ["N", 0.8333, 1.0, 0.3497], ["N", 0.6667, 0.1667, 0.3497], ["N", 0.8333, 0.5, 0.3497], ["N", 0.0, 0.8333, 0.3497], ["N", 1.0, 0.3333, 0.3497], ["H", 0.3333, 1.0, 0.3288], ["H", 0.1667, 0.1667, 0.3288], ["H", 0.3333, 0.5, 0.3288], ["H", 0.5, 0.8333, 0.3288], ["H", 0.6667, 0.6667, 0.3288], ["H", 0.6667, 0.1667, 0.3288], ["H", 0.8333, 0.5, 0.3288], ["H", 0.0, 0.8333, 0.3288], ["H", 1.0, 0.3333, 0.3288], ["Ga", 0.0047, 0.5027, 0.0005], ["Ga", 0.176, 0.8429, 0.9984], ["Ga", 0.0021, 0.0079, 0.9979], ["Ga", 0.1743, 0.341, 0.9989], ["Ga", 0.3375, 0.67, 0.9988], ["Ga", 0.3384, 0.1731, 0.0012], ["Ga", 0.506, 0.5053, 0.0006], ["Ga", 0.67, 0.8399, 0.0005], ["Ga", 0.5077, 0.0051, 0.0027], ["Ga", 0.6713, 0.3371, 0.0026], ["Ga", 0.8397, 0.6707, 0.9995], ["Ga", 0.8373, 0.1715, 0.002], ["N", 0.1711, 0.6727, 0.0116], ["N", 0.339, 0.0059, 0.0142], ["N", 0.1691, 0.171, 0.0121], ["N", 0.3392, 0.5057, 0.0137], ["N", 0.5019, 0.8344, 0.0134], ["N", 0.505, 0.3396, 0.0137], ["N", 0.6735, 0.6736, 0.0123], ["N", 0.8371, 0.0036, 0.0138], ["N", 0.6719, 0.1711, 0.0151], ["N", 0.8398, 0.5063, 0.0139], ["N", 0.0067, 0.8417, 0.0111], ["N", 0.0072, 0.3372, 0.0135], ["Ga", 0.1678, 0.6679, 0.0525], ["Ga", 0.3335, 0.0004, 0.0536], ["Ga", 0.1663, 0.1672, 0.0527], ["Ga", 0.3338, 0.5007, 0.0532], ["Ga", 0.4998, 0.8326, 0.0534], ["Ga", 0.5004, 0.3341, 0.0537], ["Ga", 0.6678, 0.6676, 0.053], ["Ga", 0.8342, 0.0003, 0.0535], ["Ga", 0.6674, 0.1671, 0.0544], ["Ga", 0.8348, 0.5014, 0.0536], ["Ga", 0.0014, 0.8351, 0.0522], ["Ga", 0.0016, 0.334, 0.0533], ["N", 0.0, 0.5, 0.0665], ["N", 0.1667, 0.8333, 0.0665], ["N", 0.0, 0.0, 0.0665], ["N", 0.1667, 0.3333, 0.0665], ["N", 0.3333, 0.6667, 0.0665], ["N", 0.3333, 0.1667, 0.0665], ["N", 0.5, 0.5, 0.0665], ["N", 0.6667, 0.8333, 0.0665], ["N", 0.5, 0.0, 0.0665], ["N", 0.6667, 0.3333, 0.0665], ["N", 0.8333, 0.6667, 0.0665], ["N", 0.8333, 0.1667, 0.0665], ["Ga", 0.0, 0.5, 0.1067], ["Ga", 0.1667, 0.8333, 0.1067], ["Ga", 0.0, 0.0, 0.1067], ["Ga", 0.1667, 0.3333, 0.1067], ["Ga", 0.3333, 0.6667, 0.1067], ["Ga", 0.3333, 0.1667, 0.1067], ["Ga", 0.5, 0.5, 0.1067], ["Ga", 0.6667, 0.8333, 0.1067], ["Ga", 0.5, 0.0, 0.1067], ["Ga", 0.6667, 0.3333, 0.1067], ["Ga", 0.8333, 0.6667, 0.1067], ["Ga", 0.8333, 0.1667, 0.1067], ["N", 0.1667, 0.6667, 0.1198], ["N", 0.3333, 1.0, 0.1198], ["N", 0.1667, 0.1667, 0.1198], ["N", 0.3333, 0.5, 0.1198], ["N", 0.5, 0.8333, 0.1198], ["N", 0.5, 0.3333, 0.1198], ["N", 0.6667, 0.6667, 0.1198], ["N", 0.8333, 1.0, 0.1198], ["N", 0.6667, 0.1667, 0.1198], ["N", 0.8333, 0.5, 0.1198], ["N", 0.0, 0.8333, 0.1198], ["N", 1.0, 0.3333, 0.1198], ["Ga", 0.1667, 0.6667, 0.16], ["Ga", 0.3333, 1.0, 0.16], ["Ga", 0.1667, 0.1667, 0.16], ["Ga", 0.3333, 0.5, 0.16], ["Ga", 0.5, 0.8333, 0.16], ["Ga", 0.5, 0.3333, 0.16], ["Ga", 0.6667, 0.6667, 0.16], ["Ga", 0.8333, 1.0, 0.16], ["Ga", 0.6667, 0.1667, 0.16], ["Ga", 0.8333, 0.5, 0.16], ["Ga", 0.0, 0.8333, 0.16], ["Ga", 1.0, 0.3333, 0.16], ["N", 0.0, 0.5, 0.1732], ["N", 0.1667, 0.8333, 0.1732], ["N", 0.0, 0.0, 0.1732], ["N", 0.1667, 0.3333, 0.1732], ["N", 0.3333, 0.6667, 0.1732], ["N", 0.3333, 0.1667, 0.1732], ["N", 0.5, 0.5, 0.1732], ["N", 0.6667, 0.8333, 0.1732], ["N", 0.5, 0.0, 0.1732], ["N", 0.6667, 0.3333, 0.1732], ["N", 0.8333, 0.6667, 0.1732], ["N", 0.8333, 0.1667, 0.1732], ["Ga", 0.0, 0.5, 0.2134], ["Ga", 0.1667, 0.8333, 0.2134], ["Ga", 0.0, 0.0, 0.2134], ["Ga", 0.1667, 0.3333, 0.2134], ["Ga", 0.3333, 0.6667, 0.2134], ["Ga", 0.3333, 0.1667, 0.2134], ["Ga", 0.5, 0.5, 0.2134], ["Ga", 0.6667, 0.8333, 0.2134], ["Ga", 0.5, 0.0, 0.2134], ["Ga", 0.6667, 0.3333, 0.2134], ["Ga", 0.8333, 0.6667, 0.2134], ["Ga", 0.8333, 0.1667, 0.2134], ["N", 0.1667, 0.6667, 0.2265], ["N", 0.3333, 1.0, 0.2265], ["N", 0.1667, 0.1667, 0.2265], ["N", 0.3333, 0.5, 0.2265], ["N", 0.5, 0.8333, 0.2265], ["N", 0.5, 0.3333, 0.2265], ["N", 0.6667, 0.6667, 0.2265], ["N", 0.8333, 1.0, 0.2265], ["N", 0.6667, 0.1667, 0.2265], ["N", 0.8333, 0.5, 0.2265], ["N", 0.0, 0.8333, 0.2265], ["N", 1.0, 0.3333, 0.2265], ["H", 0.3333, 1.0, 0.2475], ["H", 0.1667, 0.1667, 0.2475], ["H", 0.3333, 0.5, 0.2475], ["H", 0.5, 0.8333, 0.2475], ["H", 0.6667, 0.6667, 0.2475], ["H", 0.6667, 0.1667, 0.2475], ["H", 0.8333, 0.5, 0.2475], ["H", 0.0, 0.8333, 0.2475], ["H", 1.0, 0.3333, 0.2475], ["O", 0.1861, 0.7157, 0.656], ["O", 0.8188, 0.4255, 0.8094], ["O", 0.1788, 0.8304, 0.6135], ["O", 0.1972, 0.1466, 0.6509], ["O", 0.9902, 0.4171, 0.6855], ["Ta", 0.5115, 0.7052, 0.6374], ["O", 0.3, 0.3837, 0.9104], ["O", 0.5275, 0.519, 0.7219], ["O", 0.8189, 0.8313, 0.9246], ["O", 0.9825, 0.1862, 0.7202], ["O", 0.8699, 0.6261, 0.665], ["O", 0.2501, 0.7469, 0.7487], ["O", 0.0661, 0.8705, 0.663], ["O", 0.4647, 0.6047, 0.818], ["O", 0.1904, 0.3416, 0.6122], ["O", 0.5451, 0.2087, 0.9223], ["Ta", 0.8996, 0.0934, 0.8086], ["Ta", 0.3475, 0.8759, 0.6401], ["O", 0.7803, 0.9064, 0.7384], ["O", 0.9698, 0.0246, 0.7791], ["O", 0.6617, 0.6719, 0.776], ["O", 0.4934, 0.6167, 0.6709], ["O", 0.3353, 0.9797, 0.9074], ["Ta", 0.5104, 0.1827, 0.8859], ["O", 0.4674, 0.3774, 0.6622], ["Ta", 0.8825, 0.7862, 0.6814], ["O", 0.9301, 0.6318, 0.8525], ["O", 0.7209, 0.6246, 0.8961], ["Ta", 0.3685, 0.5177, 0.943], ["O", 0.8569, 0.0892, 0.8466], ["Ta", 0.0353, 0.7841, 0.824], ["O", 0.0575, 0.6602, 0.801], ["O", 0.9527, 0.1603, 0.662], ["O", 0.3026, 0.4959, 0.7748], ["O", 0.844, 0.3399, 0.8602], ["O", 0.8524, 0.6663, 0.9618], ["O", 0.976, 0.0343, 0.9601], ["Ta", 0.8569, 0.0235, 0.6352], ["O", 0.3484, 0.0187, 0.6613], ["O", 0.0204, 0.9722, 0.702], ["O", 0.9943, 0.5251, 0.6156], ["O", 0.8305, 0.1753, 0.964], ["O", 0.1712, 0.1694, 0.7507], ["Nb", 0.8204, 0.0165, 0.9415], ["O", 0.3234, 0.0582, 0.7703], ["O", 0.2965, 0.3781, 0.8516], ["O", 0.3771, 0.2288, 0.6097], ["O", 0.1476, 0.9611, 0.8084], ["O", 0.1583, 0.87, 0.8562], ["Ta", 0.2735, 0.583, 0.7457], ["O", 0.4964, 0.6662, 0.9123], ["O", 0.2383, 0.3929, 0.6663], ["Ta", 0.1701, 0.9539, 0.889], ["O", 0.7258, 0.911, 0.8062], ["Ta", 0.979, 0.0315, 0.7374], ["O", 0.3564, 0.173, 0.9634], ["O", 0.2165, 0.3747, 0.9621], ["O", 0.1413, 0.4635, 0.817], ["O", 0.2928, 0.23, 0.7004], ["O", 0.0825, 0.0609, 0.8917], ["O", 0.0397, 0.2713, 0.8809], ["Nb", 0.6667, 0.767, 0.8954], ["O", 0.5167, 0.0177, 0.9648], ["O", 0.9936, 0.47, 0.9629], ["O", 0.8951, 0.7066, 0.6127], ["O", 0.6147, 0.3528, 0.8689], ["O", 0.7844, 0.7078, 0.7137], ["O", 0.465, 0.9893, 0.6116], ["O", 0.6727, 0.5507, 0.829], ["O", 0.6949, 0.3353, 0.9656], ["Ta", 0.3205, 0.3213, 0.6337], ["O", 0.2767, 0.974, 0.7121], ["Ta", 0.8259, 0.1826, 0.8764], ["O", 0.7444, 0.9743, 0.9018], ["O", 0.3254, 0.1582, 0.8761], ["Ta", 0.0159, 0.6768, 0.6367], ["Ta", 0.7705, 0.4676, 0.8436], ["O", 0.4915, 0.8483, 0.6557], ["Ta", 0.2152, 0.0491, 0.6808], ["O", 0.4712, 0.7099, 0.7393], ["Nb", 0.669, 0.7227, 0.8177], ["Ta", 0.2029, 0.2664, 0.8821], ["Ta", 0.9993, 0.4572, 0.7954], ["Ta", 0.8622, 0.6758, 0.9241], ["O", 0.2239, 0.8859, 0.9615], ["O", 0.983, 0.0158, 0.6126], ["O", 0.6819, 0.888, 0.9629], ["Ta", 0.1974, 0.1268, 0.7864], ["O", 0.0503, 0.8819, 0.749], ["O", 0.8941, 0.2449, 0.7941], ["O", 0.3605, 0.6933, 0.6152], ["O", 0.7985, 0.1233, 0.6134], ["O", 0.6748, 0.8376, 0.6154], ["O", 0.1049, 0.1963, 0.8143], ["Ta", 0.2265, 0.9069, 0.7469], ["Ta", 0.4007, 0.431, 0.6925], ["O", 0.3514, 0.6576, 0.961], ["O", 0.351, 0.3025, 0.7983], ["Ta", 0.064, 0.3127, 0.6884], ["O", 0.5098, 0.5158, 0.9623], ["O", 0.7892, 0.8596, 0.6615], ["Ta", 0.3025, 0.4318, 0.8137], ["O", 0.8394, 0.2227, 0.9159], ["O", 0.0439, 0.7983, 0.9103], ["O", 0.615, 0.102, 0.874], ["O", 0.8766, 0.795, 0.8185], ["O", 0.0674, 0.4861, 0.7602], ["Ta", 0.8356, 0.3528, 0.9433], ["O", 0.2406, 0.4633, 0.7152], ["Ta", 0.3842, 0.0394, 0.9467], ["O", 0.481, 0.5302, 0.616], ["O", 0.8479, 0.494, 0.9189], ["O", 0.66, 0.7705, 0.8567], ["Ta", 0.6424, 0.7047, 0.7399]]}, "structure_after_r2scan": {"lattice_angstrom": [[9.567, 5.524, 0.0], [-9.567, 5.524, 0.0], [0.0, 0.0, 48.692]], "sites_fractional": [["Ga", 0.0002, 0.4998, 0.5778], ["Ga", 0.167, 0.8334, 0.5764], ["Ga", 0.9985, 0.9993, 0.5747], ["Ga", 0.1665, 0.3336, 0.5755], ["Ga", 0.3344, 0.667, 0.5782], ["Ga", 0.3342, 0.1681, 0.5742], ["Ga", 0.4981, 0.5045, 0.5788], ["Ga", 0.6643, 0.8337, 0.5751], ["Ga", 0.4945, 0.9973, 0.5763], ["Ga", 0.6659, 0.3355, 0.5699], ["Ga", 0.838, 0.6713, 0.5771], ["Ga", 0.8309, 0.1636, 0.5764], ["N", 0.1675, 0.6648, 0.5637], ["N", 0.3311, 0.0007, 0.5623], ["N", 0.1652, 0.1658, 0.5623], ["N", 0.3341, 0.5024, 0.5633], ["N", 0.4981, 0.833, 0.5627], ["N", 0.5022, 0.3413, 0.5624], ["N", 0.6677, 0.6663, 0.5642], ["N", 0.8312, 0.9993, 0.5619], ["N", 0.6641, 0.166, 0.5636], ["N", 0.8348, 0.5015, 0.563], ["N", 0.0027, 0.8356, 0.5625], ["N", 0.9967, 0.332, 0.564], ["Ga", 0.1676, 0.6664, 0.5237], ["Ga", 0.3324, 0.9994, 0.5228], ["Ga", 0.1659, 0.1664, 0.5227], ["Ga", 0.334, 0.5013, 0.5235], ["Ga", 0.4991, 0.8325, 0.5231], ["Ga", 0.4991, 0.3353, 0.5222], ["Ga", 0.6666, 0.666, 0.5237], ["Ga", 0.833, 0.9996, 0.5225], ["Ga", 0.6662, 0.1647, 0.5226], ["Ga", 0.8356, 0.5022, 0.5226], ["Ga", 0.0009, 0.8339, 0.5229], ["Ga", 0.9997, 0.3335, 0.5235], ["N", 0.0, 0.5, 0.5097], ["N", 0.1667, 0.8333, 0.5097], ["N", 0.0, 0.0, 0.5097], ["N", 0.1667, 0.3333, 0.5097], ["N", 0.3333, 0.6667, 0.5097], ["N", 0.3333, 0.1667, 0.5097], ["N", 0.5, 0.5, 0.5097], ["N", 0.6667, 0.8333, 0.5097], ["N", 0.5, 0.0, 0.5097], ["N", 0.6667, 0.3333, 0.5097], ["N", 0.8333, 0.6667, 0.5097], ["N", 0.8333, 0.1667, 0.5097], ["Ga", 0.0, 0.5, 0.4696], ["Ga", 0.1667, 0.8333, 0.4696], ["Ga", 0.0, 0.0, 0.4696], ["Ga", 0.1667, 0.3333, 0.4696], ["Ga", 0.3333, 0.6667, 0.4696], ["Ga", 0.3333, 0.1667, 0.4696], ["Ga", 0.5, 0.5, 0.4696], ["Ga", 0.6667, 0.8333, 0.4696], ["Ga", 0.5, 0.0, 0.4696], ["Ga", 0.6667, 0.3333, 0.4696], ["Ga", 0.8333, 0.6667, 0.4696], ["Ga", 0.8333, 0.1667, 0.4696], ["N", 0.1667, 0.6667, 0.4564], ["N", 0.3333, 1.0, 0.4564], ["N", 0.1667, 0.1667, 0.4564], ["N", 0.3333, 0.5, 0.4564], ["N", 0.5, 0.8333, 0.4564], ["N", 0.5, 0.3333, 0.4564], ["N", 0.6667, 0.6667, 0.4564], ["N", 0.8333, 1.0, 0.4564], ["N", 0.6667, 0.1667, 0.4564], ["N", 0.8333, 0.5, 0.4564], ["N", 0.0, 0.8333, 0.4564], ["N", 1.0, 0.3333, 0.4564], ["Ga", 0.1667, 0.6667, 0.4162], ["Ga", 0.3333, 1.0, 0.4162], ["Ga", 0.1667, 0.1667, 0.4162], ["Ga", 0.3333, 0.5, 0.4162], ["Ga", 0.5, 0.8333, 0.4162], ["Ga", 0.5, 0.3333, 0.4162], ["Ga", 0.6667, 0.6667, 0.4162], ["Ga", 0.8333, 1.0, 0.4162], ["Ga", 0.6667, 0.1667, 0.4162], ["Ga", 0.8333, 0.5, 0.4162], ["Ga", 0.0, 0.8333, 0.4162], ["Ga", 1.0, 0.3333, 0.4162], ["N", 0.0, 0.5, 0.4031], ["N", 0.1667, 0.8333, 0.4031], ["N", 0.0, 0.0, 0.4031], ["N", 0.1667, 0.3333, 0.4031], ["N", 0.3333, 0.6667, 0.4031], ["N", 0.3333, 0.1667, 0.4031], ["N", 0.5, 0.5, 0.4031], ["N", 0.6667, 0.8333, 0.4031], ["N", 0.5, 0.0, 0.4031], ["N", 0.6667, 0.3333, 0.4031], ["N", 0.8333, 0.6667, 0.4031], ["N", 0.8333, 0.1667, 0.4031], ["Ga", 0.0, 0.5, 0.3629], ["Ga", 0.1667, 0.8333, 0.3629], ["Ga", 0.0, 0.0, 0.3629], ["Ga", 0.1667, 0.3333, 0.3629], ["Ga", 0.3333, 0.6667, 0.3629], ["Ga", 0.3333, 0.1667, 0.3629], ["Ga", 0.5, 0.5, 0.3629], ["Ga", 0.6667, 0.8333, 0.3629], ["Ga", 0.5, 0.0, 0.3629], ["Ga", 0.6667, 0.3333, 0.3629], ["Ga", 0.8333, 0.6667, 0.3629], ["Ga", 0.8333, 0.1667, 0.3629], ["N", 0.1667, 0.6667, 0.3497], ["N", 0.3333, 1.0, 0.3497], ["N", 0.1667, 0.1667, 0.3497], ["N", 0.3333, 0.5, 0.3497], ["N", 0.5, 0.8333, 0.3497], ["N", 0.5, 0.3333, 0.3497], ["N", 0.6667, 0.6667, 0.3497], ["N", 0.8333, 1.0, 0.3497], ["N", 0.6667, 0.1667, 0.3497], ["N", 0.8333, 0.5, 0.3497], ["N", 0.0, 0.8333, 0.3497], ["N", 1.0, 0.3333, 0.3497], ["H", 0.3333, 1.0, 0.3288], ["H", 0.1667, 0.1667, 0.3288], ["H", 0.3333, 0.5, 0.3288], ["H", 0.5, 0.8333, 0.3288], ["H", 0.6667, 0.6667, 0.3288], ["H", 0.6667, 0.1667, 0.3288], ["H", 0.8333, 0.5, 0.3288], ["H", 0.0, 0.8333, 0.3288], ["H", 1.0, 0.3333, 0.3288], ["Ga", 0.9992, 0.4959, 0.0], ["Ga", 0.1697, 0.8357, 0.9991], ["Ga", 0.9968, 0.0013, 0.9978], ["Ga", 0.1685, 0.3347, 0.9995], ["Ga", 0.3325, 0.6638, 0.9988], ["Ga", 0.3333, 0.167, 0.0011], ["Ga", 0.5006, 0.4997, 0.0002], ["Ga", 0.6653, 0.835, 0.0006], ["Ga", 0.5028, 0.9999, 0.0026], ["Ga", 0.6673, 0.3312, 0.0022], ["Ga", 0.8337, 0.6642, 0.9998], ["Ga", 0.8339, 0.1653, 0.0021], ["N", 0.166, 0.6659, 0.0117], ["N", 0.3344, 0.0005, 0.0143], ["N", 0.1641, 0.1647, 0.0122], ["N", 0.3351, 0.5003, 0.0138], ["N", 0.4972, 0.8294, 0.0134], ["N", 0.501, 0.3342, 0.0134], ["N", 0.6679, 0.6682, 0.0123], ["N", 0.8331, 0.9978, 0.0139], ["N", 0.668, 0.1653, 0.015], ["N", 0.8351, 0.5, 0.0138], ["N", 0.0008, 0.8354, 0.0113], ["N", 0.0024, 0.3321, 0.0138], ["Ga", 0.1669, 0.6667, 0.0525], ["Ga", 0.3332, 0.9999, 0.0537], ["Ga", 0.1656, 0.1663, 0.0527], ["Ga", 0.3334, 0.5001, 0.0532], ["Ga", 0.4992, 0.8321, 0.0534], ["Ga", 0.4999, 0.3336, 0.0535], ["Ga", 0.6668, 0.6669, 0.0529], ["Ga", 0.8338, 0.9996, 0.0535], ["Ga", 0.6669, 0.1664, 0.0543], ["Ga", 0.8342, 0.5004, 0.0535], ["Ga", 0.0005, 0.8344, 0.0523], ["Ga", 0.0009, 0.3335, 0.0534], ["N", 0.0, 0.5, 0.0665], ["N", 0.1667, 0.8333, 0.0665], ["N", 0.0, 0.0, 0.0665], ["N", 0.1667, 0.3333, 0.0665], ["N", 0.3333, 0.6667, 0.0665], ["N", 0.3333, 0.1667, 0.0665], ["N", 0.5, 0.5, 0.0665], ["N", 0.6667, 0.8333, 0.0665], ["N", 0.5, 0.0, 0.0665], ["N", 0.6667, 0.3333, 0.0665], ["N", 0.8333, 0.6667, 0.0665], ["N", 0.8333, 0.1667, 0.0665], ["Ga", 0.0, 0.5, 0.1067], ["Ga", 0.1667, 0.8333, 0.1067], ["Ga", 0.0, 0.0, 0.1067], ["Ga", 0.1667, 0.3333, 0.1067], ["Ga", 0.3333, 0.6667, 0.1067], ["Ga", 0.3333, 0.1667, 0.1067], ["Ga", 0.5, 0.5, 0.1067], ["Ga", 0.6667, 0.8333, 0.1067], ["Ga", 0.5, 0.0, 0.1067], ["Ga", 0.6667, 0.3333, 0.1067], ["Ga", 0.8333, 0.6667, 0.1067], ["Ga", 0.8333, 0.1667, 0.1067], ["N", 0.1667, 0.6667, 0.1198], ["N", 0.3333, 1.0, 0.1198], ["N", 0.1667, 0.1667, 0.1198], ["N", 0.3333, 0.5, 0.1198], ["N", 0.5, 0.8333, 0.1198], ["N", 0.5, 0.3333, 0.1198], ["N", 0.6667, 0.6667, 0.1198], ["N", 0.8333, 1.0, 0.1198], ["N", 0.6667, 0.1667, 0.1198], ["N", 0.8333, 0.5, 0.1198], ["N", 0.0, 0.8333, 0.1198], ["N", 1.0, 0.3333, 0.1198], ["Ga", 0.1667, 0.6667, 0.16], ["Ga", 0.3333, 1.0, 0.16], ["Ga", 0.1667, 0.1667, 0.16], ["Ga", 0.3333, 0.5, 0.16], ["Ga", 0.5, 0.8333, 0.16], ["Ga", 0.5, 0.3333, 0.16], ["Ga", 0.6667, 0.6667, 0.16], ["Ga", 0.8333, 1.0, 0.16], ["Ga", 0.6667, 0.1667, 0.16], ["Ga", 0.8333, 0.5, 0.16], ["Ga", 0.0, 0.8333, 0.16], ["Ga", 1.0, 0.3333, 0.16], ["N", 0.0, 0.5, 0.1732], ["N", 0.1667, 0.8333, 0.1732], ["N", 0.0, 0.0, 0.1732], ["N", 0.1667, 0.3333, 0.1732], ["N", 0.3333, 0.6667, 0.1732], ["N", 0.3333, 0.1667, 0.1732], ["N", 0.5, 0.5, 0.1732], ["N", 0.6667, 0.8333, 0.1732], ["N", 0.5, 0.0, 0.1732], ["N", 0.6667, 0.3333, 0.1732], ["N", 0.8333, 0.6667, 0.1732], ["N", 0.8333, 0.1667, 0.1732], ["Ga", 0.0, 0.5, 0.2134], ["Ga", 0.1667, 0.8333, 0.2134], ["Ga", 0.0, 0.0, 0.2134], ["Ga", 0.1667, 0.3333, 0.2134], ["Ga", 0.3333, 0.6667, 0.2134], ["Ga", 0.3333, 0.1667, 0.2134], ["Ga", 0.5, 0.5, 0.2134], ["Ga", 0.6667, 0.8333, 0.2134], ["Ga", 0.5, 0.0, 0.2134], ["Ga", 0.6667, 0.3333, 0.2134], ["Ga", 0.8333, 0.6667, 0.2134], ["Ga", 0.8333, 0.1667, 0.2134], ["N", 0.1667, 0.6667, 0.2265], ["N", 0.3333, 1.0, 0.2265], ["N", 0.1667, 0.1667, 0.2265], ["N", 0.3333, 0.5, 0.2265], ["N", 0.5, 0.8333, 0.2265], ["N", 0.5, 0.3333, 0.2265], ["N", 0.6667, 0.6667, 0.2265], ["N", 0.8333, 1.0, 0.2265], ["N", 0.6667, 0.1667, 0.2265], ["N", 0.8333, 0.5, 0.2265], ["N", 0.0, 0.8333, 0.2265], ["N", 1.0, 0.3333, 0.2265], ["H", 0.3333, 1.0, 0.2475], ["H", 0.1667, 0.1667, 0.2475], ["H", 0.3333, 0.5, 0.2475], ["H", 0.5, 0.8333, 0.2475], ["H", 0.6667, 0.6667, 0.2475], ["H", 0.6667, 0.1667, 0.2475], ["H", 0.8333, 0.5, 0.2475], ["H", 0.0, 0.8333, 0.2475], ["H", 1.0, 0.3333, 0.2475], ["O", 0.174, 0.6958, 0.6562], ["O", 0.7802, 0.3746, 0.8094], ["O", 0.1707, 0.8118, 0.6137], ["O", 0.1798, 0.1147, 0.6486], ["O", 0.9444, 0.3556, 0.6861], ["Ta", 0.51, 0.6858, 0.6407], ["O", 0.2723, 0.3575, 0.911], ["O", 0.4868, 0.4689, 0.723], ["O", 0.7957, 0.8033, 0.9244], ["O", 0.9453, 0.1345, 0.7214], ["O", 0.8587, 0.5936, 0.6655], ["O", 0.2114, 0.6985, 0.7482], ["O", 0.033, 0.8426, 0.6601], ["O", 0.4283, 0.5564, 0.8185], ["O", 0.183, 0.3302, 0.6122], ["O", 0.519, 0.1843, 0.9216], ["Ta", 0.8648, 0.0458, 0.8086], ["Ta", 0.3405, 0.8515, 0.6398], ["O", 0.7424, 0.856, 0.7395], ["O", 0.937, 0.9754, 0.7793], ["O", 0.6246, 0.6231, 0.7761], ["O", 0.4464, 0.5778, 0.6721], ["O", 0.3099, 0.9488, 0.9079], ["Ta", 0.4769, 0.1418, 0.8857], ["O", 0.4413, 0.3489, 0.6635], ["Ta", 0.8447, 0.7445, 0.6798], ["O", 0.894, 0.5855, 0.8532], ["O", 0.6876, 0.589, 0.898], ["Ta", 0.3495, 0.499, 0.9429], ["O", 0.8233, 0.0474, 0.8467], ["Ta", 0.0003, 0.738, 0.8248], ["O", 0.0233, 0.6104, 0.8027], ["O", 0.9159, 0.0998, 0.6643], ["O", 0.2653, 0.4491, 0.7751], ["O", 0.8093, 0.2971, 0.8611], ["O", 0.8296, 0.6404, 0.9626], ["O", 0.9615, 0.0113, 0.96], ["Ta", 0.8292, 0.991, 0.6328], ["O", 0.3281, 0.989, 0.6615], ["O", 0.9773, 0.9208, 0.7012], ["O", 0.9879, 0.5075, 0.6151], ["O", 0.8266, 0.1599, 0.9643], ["O", 0.1352, 0.1163, 0.7502], ["Nb", 0.8091, 0.9979, 0.9409], ["O", 0.286, 0.0083, 0.769], ["O", 0.2596, 0.3345, 0.852], ["O", 0.3718, 0.2177, 0.6098], ["O", 0.1163, 0.9111, 0.8077], ["O", 0.1145, 0.8338, 0.8574], ["Ta", 0.2344, 0.535, 0.7461], ["O", 0.4698, 0.6427, 0.9122], ["O", 0.1998, 0.3453, 0.667], ["Ta", 0.14, 0.9206, 0.8905], ["O", 0.6912, 0.863, 0.8064], ["Ta", 0.9415, 0.9779, 0.7374], ["O", 0.3408, 0.1556, 0.9635], ["O", 0.1991, 0.3569, 0.9626], ["O", 0.1019, 0.411, 0.8172], ["O", 0.2518, 0.1846, 0.6998], ["O", 0.0553, 0.0284, 0.8963], ["O", 0.0069, 0.2285, 0.8818], ["Nb", 0.641, 0.7354, 0.8954], ["O", 0.5011, 0.0021, 0.9647], ["O", 0.9795, 0.453, 0.9629], ["O", 0.8809, 0.6838, 0.6129], ["O", 0.5767, 0.3092, 0.8675], ["O", 0.737, 0.6619, 0.7107], ["O", 0.4582, 0.9752, 0.6124], ["O", 0.6406, 0.5076, 0.8288], ["O", 0.6814, 0.3121, 0.9653], ["Ta", 0.3007, 0.2945, 0.6343], ["O", 0.2316, 0.9246, 0.7106], ["Ta", 0.7944, 0.1396, 0.877], ["O", 0.7257, 0.9458, 0.9011], ["O", 0.2909, 0.1218, 0.8766], ["Ta", 0.0043, 0.6554, 0.6366], ["Ta", 0.7366, 0.4213, 0.8435], ["O", 0.4866, 0.8323, 0.6571], ["Ta", 0.1844, 0.007, 0.6787], ["O", 0.4343, 0.664, 0.7401], ["Nb", 0.6321, 0.6743, 0.8178], ["Ta", 0.1744, 0.2314, 0.8838], ["Ta", 0.9623, 0.4087, 0.7956], ["Ta", 0.8353, 0.6451, 0.9248], ["O", 0.2071, 0.8683, 0.962], ["O", 0.9647, 0.9892, 0.6123], ["O", 0.6704, 0.875, 0.9629], ["Ta", 0.1604, 0.0758, 0.7861], ["O", 0.01, 0.829, 0.7483], ["O", 0.8586, 0.1955, 0.7939], ["O", 0.3612, 0.6847, 0.6165], ["O", 0.8053, 0.1208, 0.6133], ["O", 0.6602, 0.8321, 0.6133], ["O", 0.0688, 0.1457, 0.8147], ["Ta", 0.1877, 0.858, 0.7456], ["Ta", 0.3594, 0.3854, 0.6937], ["O", 0.3362, 0.6407, 0.9613], ["O", 0.313, 0.2533, 0.7984], ["Ta", 0.0247, 0.2577, 0.6892], ["O", 0.4929, 0.4992, 0.9619], ["O", 0.7321, 0.793, 0.6578], ["Ta", 0.2653, 0.3827, 0.8138], ["O", 0.8114, 0.1881, 0.9166], ["O", 0.0185, 0.764, 0.912], ["O", 0.583, 0.0612, 0.875], ["O", 0.8435, 0.7502, 0.819], ["O", 0.0302, 0.438, 0.7604], ["Ta", 0.823, 0.3302, 0.9433], ["O", 0.2007, 0.4138, 0.7159], ["Ta", 0.3667, 0.0209, 0.9467], ["O", 0.4818, 0.5221, 0.6171], ["O", 0.8276, 0.4663, 0.9187], ["O", 0.6309, 0.7285, 0.8568], ["Ta", 0.6027, 0.6565, 0.7402]]}, "definitions": "The barrier for holes is the channel's valence edge less the insulator's, and that for electrons is the insulator's conduction edge less the channel's. By our own rule, the glass's valence edge passes over one filled level for every 20 anions, which in oxides usually puts it 0.2 to 0.7 eV under the highest, and with nitrogen can put it further. Its conduction edge passes over up to as many empty levels that are spread over fewer than ten atoms.", "run_times": ["r²SCAN and HSE06 on the channel's crystal (4 atoms): 11 s on 16 vCPUs (Intel Xeon).", "melt, quench and vibrations of the glass with PET-MAD, 6 runs (98 atoms): 965 to 2,458 s each on 4 vCPUs (AMD EPYC, Intel Xeon).", "r²SCAN relaxation of the glass in the DFT code, 6 runs (98 atoms): 195 to 579 s each on 16 vCPUs (AMD EPYC, Intel Xeon).", "levels of the glass in the DFT code, once with HSE06 and twice with dielectric-dependent PBE0, 6 runs (98 atoms): 255 to 442 s each on 16 vCPUs (AMD EPYC, Intel Xeon).", "melt and quench of the insulator on the channel with PET-MAD, 10 runs (282 atoms): 638 to 1,809 s each on 16 vCPUs (AMD EPYC, Intel Xeon).", "r²SCAN relaxation of the stack in the DFT code, 10 runs (372 atoms): 343 to 1,352 s each on 16 vCPUs (AMD EPYC, Intel Xeon)."]}